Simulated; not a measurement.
{"formula": "C12H10CuN12", "space_group": "P-1", "property": "magnetic ground state among collinear orders", "method": {"name": "r²SCAN+rVV10", "program": "dft", "known_error": "On insulators without a U in our tests, it told rightly whether a magnet has a net moment or is an antiferromagnet in 124 of 135, missed measured ordered moments by 0.4 μB on average, and gave an order to 9 of 22 that really have none. Its competing phases and elements may have used any of our builds. Put on one zero, their energies agreed within 0.13 meV per atom in nine of ten, but about one magnetic run in fifty ended in another state."}, "notes": ["The moments are spins alone, and a site's is that within a sphere whose radius is about 0.4 of its atom's shortest bond.", "A label such as N1 counts that element's sites, in the structure's order.", "Without a U, the gap in r²SCAN+rVV10 of a compound with moments on an open d shell can be several times too narrow."], "caution": "Some of these results are doubtful; see the notes after them.", "values": {"magnetic_order": "ferromagnetic", "kind_of_order_is_decided_in_this_method": false, "net_moment_μB_per_formula_unit": 1.0, "magnetisation_T": 0.032, "site_moments_μB": {"Cu": 0.68, "N1": 0.03, "N3": 0.06}, "list_of_orders": [{"order": "spins opposed in all of the Cu–Cu pairs at 6.25 Å, none at 7.04 Å and none at 9.19 Å", "energy_meV_per_magnetic_atom": -0.1}, {"order": "spins opposed in all of the Cu–Cu pairs at 6.25 Å, all at 7.04 Å and all at 9.19 Å", "energy_meV_per_magnetic_atom": -0.1}, {"order": "spins opposed in all of the Cu–Cu pairs at 6.25 Å, all at 7.04 Å and none at 9.19 Å", "energy_meV_per_magnetic_atom": -0.1}, {"order": "spins opposed in all of the Cu–Cu pairs at 6.25 Å, none at 7.04 Å and all at 9.19 Å", "energy_meV_per_magnetic_atom": -0.1}, {"order": "parallel spins", "energy_meV_per_magnetic_atom": 0}]}, "structure": {"cell": {"a": 6.25, "b": 7.043, "c": 9.185, "alpha": 101.67, "beta": 99.71, "gamma": 109.91}, "sites": [["Cu", "1a", 0, 0, 0], ["C", "2i", 0.1174, 0.1443, 0.3372], ["C", "2i", 0.1407, 0.6226, 0.8964], ["C", "2i", 0.2559, 0.2128, 0.4843], ["C", "2i", 0.2692, 0.3508, 0.8743], ["C", "2i", 0.431, 0.129, 0.2441], ["C", "2i", 0.4944, 0.2398, 0.5045], ["N", "2i", 0.1055, 0.7705, 0.9498], ["N", "2i", 0.1621, 0.4591, 0.8198], ["N", "2i", 0.2031, 0.0992, 0.2148], ["N", "2i", 0.3553, 0.2347, 0.9047], ["N", "2i", 0.3566, 0.6912, 0.3556], ["N", "2i", 0.4199, 0.8013, 0.6186], ["H", "2i", 0.0662, 0.8762, 0.686], ["H", "2i", 0.1852, 0.2497, 0.5808], ["H", "2i", 0.1897, 0.6821, 0.3453], ["H", "2i", 0.4202, 0.6912, 0.2613], ["H", "2i", 0.4968, 0.0892, 0.1451]], "relaxed_in": "r²SCAN+rVV10", "starting_structure": "a measured one from the Crystallography Open Database"}, "ground_state": {"method": "r²SCAN+rVV10", "program": "dft", "energy_above_hull_meV_per_atom": 233}, "notes_on_the_results": {"notes": ["By their coarse meshes of k-points, the list's energies can be several meV off.", "The lowest orders that were compared lie within 1 meV per magnetic atom of each other, so in this method the crystal would order only below about 10 K, if at all, unless other pairs of spins couple more strongly.", "Its volume ends 6% smaller than in the measured structure from which it began. The calculation leaves out thermal and zero-point expansion.", "The magnetic order is undecided, since the lowest states are too close to rank with confidence. One of them has opposed spins and no net moment, and the values are for another.", "No state is clearly lower than this one, of those found from nine collinear starts. The list's distances and energies, per Cu, are from rougher runs with fewer k-points, on the structure relaxed from parallel spins. With the full k-points, and relaxed only where that promised a gain, the best other state lies 0.1 meV per Cu lower. That is so slight that parallel spins are shown by convention. The gap depends on the order: in r²SCAN+rVV10 and on the same k-points, another state, with opposed spins and no net moment, has a gap that is 0.06 eV wider. The list leaves out further states, from 0.0 up."]}}